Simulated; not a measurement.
{"formula": "Ba3Ti2MoO9", "space_group": "C2/m", "property": "electric field gradients and quadrupole couplings", "method": {"name": "r²SCAN+U (U = 1.4 eV on Ti and 2.7 eV on Mo)", "program": "dft", "known_error": "In our tests on 74 crystals, none a known magnet or with a U, 83 quadrupole couplings lay typically 10% from the measured ones, but small ones can be far off, and in four salts with nearly degenerate d orbitals Fe's Mössbauer splittings were mostly 1.6 to 3 times too large."}, "notes": ["The gradients are for atoms at rest. Vzz is the tensor's principal value of largest size. A coupling is the size of eQVzz/h, for the isotope's tabulated quadrupole moment Q (Stone, IAEA, INDC(NDS)-0833, 2021). A site's number counts its element's sites in the structure's order.", "The gradients are those of the magnetic state, whose order, uneven filling of the orbitals or slight distortion can give a site a gradient or an asymmetry that the structure's symmetry forbids. Where it makes a site's atoms differ, the largest is given. An NQR line leaves out the hyperfine field of that order, which would split it.", "The remaining notes are on the crystal's structure and ground state.", "The gap in r²SCAN+U may be too narrow, but a U on Mo or W can also open a gap in a crystal that is really a metal.", "r²SCAN+U can choose the wrong magnetic order, or give one to a crystal that really has none.", "With a U, an order of the d orbitals can distort a crystal far more than it really does."], "caution": "Some of these results are doubtful; see the notes after them.", "structure": {"cell": {"a": 9.897, "b": 5.672, "c": 6.98, "beta": 90.66}, "sites": [["Ba", "2a", 0, 0, 0], ["Ba", "4i", 0.3334, 0, 0.6683], ["Ti", "4i", 0.3314, 0, 0.1642], ["Mo", "2c", 0, 0, 0.5], ["O", "2b", 0, 0.5, 0], ["O", "4e", 0.25, 0.25, 0], ["O", "4i", 0.1735, 0, 0.3262], ["O", "8j", 0.0825, 0.2515, 0.6687]], "relaxed_in": "r²SCAN+U (U = 1.4 eV on Ti and 2.7 eV on Mo)", "starting_structure": "a calculated one from the Alexandria database"}, "values": {"sites": {"Ba1": {"Vzz_1e21_V_per_m2": 1.74, "asymmetry": 0.81, "isotope": "137Ba", "quadrupole_coupling_size_MHz": 9.92, "highest_NQR_line_MHz": 5.47}, "Ba2": {"Vzz_1e21_V_per_m2": 1.2, "asymmetry": 0.72, "isotope": "137Ba", "quadrupole_coupling_size_MHz": 6.87, "highest_NQR_line_MHz": 3.72}, "Ti": {"Vzz_1e21_V_per_m2": -1.52, "asymmetry": 0.02, "Vzz_axis": "towards a neighbouring O", "isotope": "49Ti", "quadrupole_coupling_size_MHz": 9.1, "highest_NQR_line_MHz": 1.95}, "Mo": {"Vzz_1e21_V_per_m2": -8.16, "asymmetry": 0.01, "isotope": "95Mo", "quadrupole_coupling_size_MHz": 4.34, "highest_NQR_line_MHz": 1.3}, "O1": {"Vzz_1e21_V_per_m2": 3.18, "asymmetry": 0.02, "isotope": "17O", "quadrupole_coupling_size_MHz": 1.97, "highest_NQR_line_MHz": 0.59}, "O2": {"Vzz_1e21_V_per_m2": 3.16, "asymmetry": 0.3, "isotope": "17O", "quadrupole_coupling_size_MHz": 1.95, "highest_NQR_line_MHz": 0.577}, "O3": {"Vzz_1e21_V_per_m2": 4.75, "asymmetry": 0.01, "isotope": "17O", "quadrupole_coupling_size_MHz": 2.94, "highest_NQR_line_MHz": 0.882}, "O4": {"Vzz_1e21_V_per_m2": 3.9, "asymmetry": 0.84, "isotope": "17O", "quadrupole_coupling_size_MHz": 2.42, "highest_NQR_line_MHz": 0.656}}}, "ground_state": {"method": "r²SCAN+U", "program": "dft", "energy_above_hull_meV_per_atom": 4, "magnetic_order": "antiferromagnetic"}, "notes_on_the_results": {"notes": ["Where the asymmetry is near 1, Vzz's sign and axis say little.", "The remaining notes are on the crystal's structure and ground state.", "The crystal's relaxation began in space group P-3m1 with 15 atoms in the primitive cell, and didn't keep that symmetry.", "The electrons with a U may settle in several states, and this is the lowest that a search found in this cell."]}, "run_times": {"this_property": ["r²SCAN+U single point with electric field gradients (30 atoms, 112 k-points, spin-polarised): 46 s on 16 vCPUs (AMD EPYC)."]}}